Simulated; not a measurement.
{"formula": "CsNaOs2O8", "space_group": "P-3m1", "property": "refractive index and optical absorption", "method": {"name": "r²SCAN by independent particles, moved to HSE06's gap, without excitons, local fields, phonons or spin–orbit coupling", "program": "dft", "known_error": "We have no test on magnets, and in our tests on 54 other crystals with direct gaps over 1.2 eV, it missed the refractive index measured below the gap by 3% on average."}, "notes": ["Spin–orbit coupling, which is left out, may change the gap and this spectrum.", "The onsets share the error of HSE06's gap. In our one test on a magnet of a 4d or 5d metal HSE06's gap was about 2 eV wider than the measured one, and in 44 magnetic insulators of 3d metals it missed by 0.7 eV on average.", "The remaining notes are on the crystal's structure and ground state.", "The magnetic orders were compared without spin–orbit coupling, which is strong on Os, and can change which is lowest.", "r²SCAN can choose the wrong magnetic order, or give one to a crystal that really has none."], "caution": "Some of these results are doubtful; see the notes after them.", "structure": {"cell": {"a": 6.025, "c": 8.108}, "sites": [["Cs", "1a", 0, 0, 0], ["Na", "1b", 0, 0, 0.5], ["Os", "2d", "1/3", "2/3", 0.2513], ["O", "2d", "1/3", "2/3", 0.0362], ["O", "6i", 0.175, 0.825, 0.3182]], "relaxed_in": "r²SCAN", "starting_structure": "a calculated one from the Alexandria database"}, "values": {"refractive_index_at_long_wavelengths": 1.81, "electronic_permittivity": 3.27, "refractive_index_at_589_nm": 1.69, "refractive_index_at_589_nm_by_polarisation": {"across c": 1.69, "along c": 1.7}, "birefringence_at_long_wavelengths": 0.023, "birefringence_at_589_nm": 0.306, "abbe_number": null, "onset_of_direct_absorption_at_1_per_μm_eV": 1.55, "onset_above_band_gap_eV": 0.0, "onset_of_direct_absorption_at_10_per_μm_eV": 2.55, "direct_absorption_at_589_nm_per_μm": 3.9, "efficiency_of_an_ideal_solar_cell_0.5_μm_thick_by_direct_absorption_percent": 20.7}, "ground_state": {"method": "r²SCAN", "program": "dft", "energy_above_hull_meV_per_atom": 35, "magnetic_order": "antiferromagnetic", "kind_of_order_is_decided_in_this_method": false}, "notes_on_the_results": {"notes": ["Every transition is moved up by 1.32 eV, which makes the least direct gap 1.55 eV, as in HSE06. That is also its band gap.", "The transition across r²SCAN's least direct gap is forbidden or nearly so: its Kane energy 2|p|²/m is under 0.01 eV. No transition at that point up to 3.0 eV higher has a mean Kane energy of 1 eV.", "Some polarisation reaches 1 per μm at 1.55 eV, and at 2.00 eV all of them do, a spread of 0.45 eV. By axis, it is first reached at 1.55 eV across c and 1.57 eV along c. In between, the strongest absorption falls back to 1.7 per μm, at 1.92 eV.", "Up to 9 eV, the mean ε₂, smoothed by 0.1 eV, has 6 peaks, of which the lowest in energy and the most prominent are 0.74 at 1.7 eV, 0.66 at 4.0 eV, 4.9 at 5.5 eV and 3.8 at 7.7 eV.", "Light of 589 nm lies above the direct gap, so the index there is the real part of a complex one, which we haven't tested and which can change fast with the wavelength. The mean index rises by 0.2031 from 656 to 486 nm, for an Abbe number of 3.4, which doesn't count, since the crystal absorbs at or near those wavelengths.", "Sunlight (AM1.5G) offers 27.3 mA/cm² above the band gap of 1.55 eV, of which a film 500 nm thick on a mirror, with no reflection at its front, absorbs 18.1. With only the radiative loss of a perfect absorber with that gap, a film's efficiency would be 20.7%. That is as uncertain as the absorption near the edge.", "The shift exceeds the gap that it corrects, so the strength of the absorption near the edge is uncertain. Where that absorption is strong, the index is uncertain too, even at long wavelengths. In a magnet one shift for all transitions is crude, and those within an ion's own shell, which colour many such crystals, are missing. Its magnetic order, with its orbitals, has less symmetry than the given structure, and so adds to any difference between polarisations. Domains, or warmth, would average that part out. If p, d or f levels of Os form a band edge, spin–orbit coupling mixes them, which can brighten a weak or forbidden transition, though not one that parity forbids, and can shrink the spread between polarisations.", "The order of its spins splits polarisations that the given structure makes alike, so the spread of the onsets is unsure, and the birefringence may owe something to that order.", "HSE06 can hold up moments and open a false gap in a compound of a 4d or 5d metal that is really a metal, as many ruthenates and molybdates are.", "The remaining notes are on the crystal's structure and ground state.", "The magnetic order is undecided, since the lowest states are too close to rank with confidence.", "In its magnetic order, a distortion strains the crystal by up to 1.0% and shifts atoms by up to 0.08 Å, which is averaged out in the structure that is given.", "Without a U, the gap in r²SCAN of a compound with moments on an open d shell can be several times too narrow."]}, "run_times": {"this_property": ["HSE06 single point with band energies (24 atoms, 16 k-points, bands at 6 k-points, spin-polarised): 1.7 min on 16 vCPUs (Intel Xeon).", "r²SCAN single point with independent-particle optics (24 atoms, 144 k-points, 215 bands, k·p interpolation between the k-points, spin-polarised): 3.0 min on 16 vCPUs (Intel Xeon).", "r²SCAN single point with independent-particle optics (24 atoms, 144 k-points, 1 k-point for the optics, 50 empty bands, spin-polarised): 2.0 min on 16 vCPUs (Intel Xeon).", "Together these used 1.8 vCPU-hours."]}}